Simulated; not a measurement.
{"formula": "AgI3O8", "space_group": "Pnc2", "property": "point defect", "of": {"defect": "interstitial Cu"}, "method": {"name": "HSE06 supercell at one k-point, with the atoms held where r²SCAN left them after a search in PBEsol, and corrected for its size", "program": "VASP 6.6.1, with our DFT code for the band gap and the permittivities, and pydefect 0.10.1 for the correction", "known_error": "Twelve levels of V to Ni in five semiconductors, none an oxide or halide, lay 0.2 eV too near the valence band on average and up to 0.75."}, "notes": ["Charges from +3 to −1 were calculated, in a supercell of 96 atoms whose images lie 11.6 Å apart. There, at one mean-value k-point, away from Γ, VASP relaxed 14 defect structures with PBEsol, and then, with r²SCAN, the best at each charge that the defect held. A relaxation stops, often at its first step in the second functional, once it is predicted to gain under 4 meV more in the first or 8 meV in the second, and that gain is counted. One that runs out of steps may have up to 50 meV left. The size correction (after Kumagai and Oba) uses a static permittivity of 8 to 22 by axis.", "Where Cu has a partly filled d or f shell, its levels are less sure, since its structures and spins come from semilocal functionals, and a hybrid too can misplace such a shell.", "Each charge's spin was chosen at a k-point that splits degenerate levels, and in PBEsol unless another came close there, so a higher one may be the true one. Only its likeliest places were calculated, so a lower one may have been missed. Only the nearest neighbours are listed, so longer bonds may be left out.", "The remaining notes are on the crystal's structure and ground state.", "r²SCAN puts Cu's and Ag's filled d levels too high, so such a compound's gap is typically 0.8 to 1.5 eV too narrow, and can close.", "With spin–orbit coupling a gap in r²SCAN is usually too narrow, so it needn't be nearer the real one than the gap without."], "caution": "Some of these results are doubtful; see the notes after them.", "structure": {"cell": {"a": 8.19, "b": 8.168, "c": 11.74}, "sites": [["Ag", "2a", 0, 0, 0], ["Ag", "2b", 0.5, 0, 0.028], ["I", "2a", 0, 0, 0.5731], ["I", "2b", 0.5, 0, 0.4507], ["I", "4c", 0.2542, 0.2192, 0.8221], ["I", "4c", 0.2717, 0.7445, 0.705], ["O", "4c", 0.0526, 0.1655, 0.67], ["O", "4c", 0.079, 0.2454, 0.4124], ["O", "4c", 0.2348, 0.5689, 0.6152], ["O", "4c", 0.2336, 0.5903, 0.0877], ["O", "4c", 0.2755, 0.0031, 0.8461], ["O", "4c", 0.3331, 0.5445, 0.8531], ["O", "4c", 0.4188, 0.2387, 0.4379], ["O", "4c", 0.4876, 0.7382, 0.1822]], "relaxed_in": "r²SCAN", "starting_structure": "a measured one from the Crystallography Open Database"}, "values": {"host_band_gap_eV": 3.73, "stable_charges": [2, 1, -1], "transition_levels": [{"charges": "+2/+1", "above_valence_band_eV": 0.68, "below_conduction_band_eV": 3.04}, {"charges": "+1/-1", "above_valence_band_eV": 2.11, "below_conduction_band_eV": 1.61}]}, "ground_state": {"method": "r²SCAN", "program": "our DFT code", "energy_above_hull_meV_per_atom": 0, "magnetic_order": "none"}, "notes_on_the_results": {"notes": ["VASP then ran HSE06 on four of the defect's structures and on the perfect cell, with the atoms held. Those are the states that were stable in r²SCAN or might become so, with any other spin that lay lowest in PBEsol but that neither of the two could hold, and the hybrid hasn't tested any other charge. The valence-band top is the perfect cell's highest level, moved by r²SCAN's step from its k-point to the true top, and the gap of 3.7 eV is HSE06's by our DFT code. These values leave out spin–orbit coupling, which narrows the ground state's gap by 0.22 eV.", "As the Fermi level rises through the gap, the defect's charge goes from +2 to +1, then −1. (+2/+1) lies 0.68 eV above the valence-band top and 3.04 eV below the conduction-band bottom. (+1/−1) lies 2.11 eV above the valence-band top and 1.61 eV below the conduction-band bottom. It takes more than one electron at once (negative U), and there the charge 0 lies 0.62 eV higher.", "Counting from the valence-band top, the study from r²SCAN's energies, in the same gap, has (+2/+1) at 0.95 eV; (+1/−1) at 2.13 eV.", "At a charge of +1, it has 4 O at 1.94 to 2.31 Å. At a charge of +2, with one unpaired electron and 74% of the atoms' spin on one Cu, it has 4 O at 1.93 to 2.24 Å. At a charge of −1, it has 2 O at 1.83 Å, and one O atom has moved 1.3 Å off its site.", "At a charge of +2, HSE06 leaves a force of 0.9 eV/Å, net of any in the perfect cell, on an atom, so that state might gain up to some tenths of an eV by relaxing.", "HSE06 often makes so wide a gap too narrow, by a few tenths of an eV or, in the widest, by over 2 eV, so levels may lie further from one edge or both than is given, and one just inside the true gap may be missed.", "The remaining notes are on the crystal's structure and ground state.", "The ground state's band edges weren't searched for again with spin–orbit coupling, so its gap with that may be too wide."]}, "run_times": {"this_property": ["Our DFT code, r²SCAN single point (48 atoms, 18 k-points): 40 s on 4 vCPUs (AMD EPYC).", "Our DFT code, HSE06 single point with band energies (48 atoms, 18 k-points, bands at 2 k-points): 9.1 min on 32 vCPUs (AMD EPYC).", "Our DFT code, r²SCAN single point with band energies (48 atoms, 24 k-points, bands at 4 k-points): 23 s on 16 vCPUs (AMD EPYC).", "Our DFT code, r²SCAN DFPT Γ-point phonons, permittivity and Born charges with their ground state (48 atoms, 24 k-points, further k-points of its own for the field's response): 8.5 min on 16 vCPUs (AMD EPYC).", "pydefect, finite-size charge corrections, 19 runs: 1 to 4 s each on 4 vCPUs, summing to 44 s.", "Its runs, timed or not, include those on the perfect crystal, and the semilocal search for the defect's structures."]}}